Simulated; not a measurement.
{"property": "binding energies and charge levels of a defect pair", "host": "bixbyite In₂O₃", "formula": "In2O3", "space_group": "Ia-3", "defect": "Sn on a site of In next to Zr on a site of In", "symbol": "Sn_In–Zr_In", "method": "The defects' values and the gaps are calculated by DFT, and not measured. The main ones are the hybrid HSE06's, with PBE0's and r²SCAN's beside them where those were obtained. The program is the DFT code, a plane-wave PAW code, at 420 eV, with one mean-value k-point in each supercell. In every functional the cell is held at r²SCAN's lattice, and the host's sites and the distances between them are r²SCAN's. At each charge r²SCAN relaxed many starts in the small cell (sites, bonds made or broken, spins and random moves), and the best of those in the main cell. HSE06 then relaxed the best few at the charges that might be stable, with further starts where a carrier might settle on one atom. PBE0, whose gap is wider, relaxed HSE06's lowest states again. Charged cells have Kumagai and Oba's correction (Phys. Rev. B 89, 195205), by our own code, with the static permittivity. Band edges are the perfect crystal's in the same functional, a hybrid's from a coarse mesh plus r²SCAN's change to a fine one, and they aren't shifted to the measured gap. As a check of the size, r²SCAN's lowest structures were relaxed again in the large cell. There is no spin–orbit coupling, dispersion term or vibrational energy. Each run's spin is collinear and fixed. Open shells with no net spin were tried only on dangling bonds in a covalent crystal, or where some moments had turned over by themselves. Holes on separate anions were mostly tried only with parallel spins, so their net spin is undecided.", "known_error": "Against 60 measured levels of pairs, most of them in Si and none a deep one in an oxide, this method's HSE06 missed by 0.09 eV on average and by at most 0.42, so close levels or spins may be in the wrong order, and 14 of the 60 came out metastable or at or beyond a band's edge. Against 18 measured binding energies HSE06 missed by 0.21 eV on average and by at most 0.74, nearly always binding too strongly. Other functionals' values weren't checked against measurements. Levels in wide-gap oxides and nitrides are probably less sure, since they move with the share of exact exchange. The large cell moved about 95% of r²SCAN's levels and bindings by 0.09 eV or less, though it tends to move a layered host's further. Searching 61 defects again, with three times the random moves, found a lower state in HSE06 for 5 of them, by 0.2 to 0.5 eV, and at 7 of 183 stable charges.", "definitions": "The two parts are nearest neighbours of their kinds of site, and an interstitial lies beside its partner or on an atom beside it. A binding energy is the separate parts' energy less the pair's, so it's positive where they attract. At a fixed charge the parts share it in the cheapest way that their counted states allow, which may leave a hole (h⁺) or an electron (e⁻) to the crystal. At a given Fermi level each has its own stable charge, and electrons come and go at that level. A neutral defect is the lowest of its neutral state and its charged ones with their carriers given to the crystal, at the band's edge or self-trapped. Each charge has the lowest sites, shape and spin that were found for it, so a level may join states on unlike sites. Levels are thermodynamic. Stable charges, structures and unlabelled values are HSE06's. A level at or just beyond an edge is of a localised state, and may lie inside the real gap, above all where HSE06's is too narrow. Another functional's values are for the same charges, from its own valence band, and may lie outside its own gap. They're left out where no such state was obtained in it, or its lowest isn't counted. A state isn't counted if a carrier has over 30% of its weight spread on the far half of the atoms, so shallow, hydrogen-like levels are missing, and such a donor or acceptor shows as charged across the gap. Nor is one in which the host breaks down at an extreme charge, by joining its anions with more holes than the parts bring or by further atoms leaving their sites, though most that have a milder charge's shape do count, as do most pairs with v_O at +2. Such states weren't searched in full. A state's energy is its cell's less the perfect cell's, with its electrons exchanged at the valence band's top and no reservoir for its atoms. Its nearest atoms are in Å from its middle. An atom's moment is the spin in its share of the cell, which can be a neighbour's dangling bond's. A small v is a vacancy.", "band_gap_eV": {"HSE06": 2.6, "PBE0": 3.3, "r2SCAN": 1.66}, "binding_energies": {"at_fixed_charge": [{"reaction": "Sn_In(+1) + Zr_In(+1) → Sn_In–Zr_In(+2)", "binding_eV": {"HSE06": -0.32, "PBE0": -0.32, "r2SCAN": -0.32, "r2SCAN_in_the_large_cell": -0.32}}], "by_fermi_level_in_HSE06": [{"fermi_level": "the host's own trapped hole's", "reaction": "Sn_In(+1) + Zr_In(+1) → Sn_In–Zr_In(+2)", "binding_eV": {"HSE06": -0.32}}, {"fermi_level": "mid-gap", "reaction": "Sn_In(+1) + Zr_In(+1) → Sn_In–Zr_In(+2)", "binding_eV": {"HSE06": -0.32}}, {"fermi_level": "the conduction band's bottom", "reaction": "Sn_In(+1) + Zr_In(+1) → Sn_In–Zr_In(+2)", "binding_eV": {"HSE06": -0.32}}], "between_neutral_defects_in_HSE06": {"binding_eV": {"HSE06": -0.32}, "with_their_carriers_in_the_crystal": ["Sn_In–Zr_In(+2)", "Sn_In(+1)", "Zr_In(+1)"]}}, "stable_charges_in_HSE06": [2], "charge_transition_levels": [], "parts_alone": {"Sn_In": {"stable_charges_in_HSE06": [1], "charge_transition_levels": []}, "Zr_In": {"stable_charges_in_HSE06": [1], "charge_transition_levels": []}}, "states": [{"method": "HSE06", "charge": 2, "stable_for_fermi_levels_eV": [0.0, 2.6], "net_spin_μB": 0, "structure": "One Zr lies on a 6-fold site of In, with 6 O at 2.06 to 2.18 Å. One Sn lies on a 6-fold site of In, with 6 O at 2.08 to 2.11 Å. Those two atoms are 3.86 Å apart.", "energy_eV": {"HSE06": 978.559}, "of_which_Kumagai_Oba_correction_eV": 0.629, "nearest_atoms": ["Zr -1.28 1.45 -0.01", "Sn 1.28 -1.45 0.01", "O -2.34 -0.07 -0.89", "O 2.64 -2.75 -0.88", "O 0.38 -2.79 1.32", "O 2.56 -0.55 1.38", "O -0.03 -2.34 -1.35", "O 2.16 -0.08 -1.29", "O -2.76 2.14 1.29", "O 0.24 2.15 -1.27", "O -0.12 -0.11 0.84", "O -2.43 2.63 -1.40", "O -0.10 2.60 1.42"], "next_state_found": {"method": "HSE06", "higher_by_eV": {"HSE06": 0.07}, "net_spin_μB": 0, "structure": "One Zr lies on a 6-fold site of In, with 6 O at 2.06 to 2.18 Å. One Sn lies on a 6-fold site of In, with 6 O at 2.05 to 2.13 Å. Those two atoms are 3.88 Å apart."}}], "search": {"charges_tried": [0, 1, 2], "r2SCAN_relaxations_in_the_small_cell": 175, "r2SCAN_relaxations_in_the_main_cell": 7, "HSE06_relaxations": 3}, "host_crystal": {"lattice": "relaxed in r²SCAN", "primitive_cell_Å": ["5.0785 5.0785 5.0785", "5.0785 -5.0785 -5.0785", "-5.0785 5.0785 -5.0785"], "atoms_Å": ["In 0.0000 0.0000 0.0000", "In 0.0000 5.0785 0.0000", "In 0.0000 0.0000 -5.0785", "In 5.0785 0.0000 0.0000", "In -2.1945 5.0785 -2.5393", "In 7.2731 0.0000 -2.5393", "In 2.1945 0.0000 -2.5393", "In 2.8840 5.0785 -2.5393", "In 2.5393 2.8840 0.0000", "In 2.5393 2.1945 -5.0785", "In 7.6178 2.1945 0.0000", "In -2.5393 2.8840 -5.0785", "In 0.0000 2.5393 -7.2731", "In 5.0785 2.5393 2.1945", "In 5.0785 2.5393 -2.8840", "In 0.0000 2.5393 -2.1945", "O 0.9685 1.4232 -3.7361", "O 4.1100 3.6553 -1.3424", "O -0.9685 3.6553 -3.7361", "O 6.0471 1.4232 -1.3424", "O 0.9685 8.7339 -1.3424", "O 4.1100 -3.6553 -3.7361", "O -0.9685 6.5017 -1.3424", "O 6.0471 -1.4232 -3.7361", "O 1.3424 6.0471 -3.6553", "O 3.7361 -0.9685 -1.4232", "O 1.3424 4.1100 -1.4232", "O 3.7361 0.9685 -3.6553", "O 3.7361 6.0471 3.6553", "O 1.3424 -0.9685 -8.7339", "O 3.7361 4.1100 1.4232", "O 1.3424 0.9685 -6.5017", "O 1.4232 6.4210 0.9685", "O 3.6553 -1.3424 -6.0471", "O 3.6553 6.4210 -0.9685", "O 1.4232 -1.3424 -4.1100", "O 3.6553 3.7361 -4.1100", "O 1.4232 1.3424 -0.9685", "O 1.4232 3.7361 -6.0471", "O 3.6553 1.3424 0.9685"], "static_permittivity_in_r2SCAN_xx_yy_zz": [10.5, 10.5, 10.5], "supercells": {"small": {"atoms": 80, "nearest_image_Å": 10.2}, "main": {"atoms": 160, "nearest_image_Å": 14.4, "matrix": [[-1, 1, 0], [-1, -1, -2], [-1, -2, -1]], "k_point": [-0.02, 0.52, -0.25]}, "large": {"atoms": 320, "nearest_image_Å": 17.6}}}, "notes_on_the_results": {"notes_with_values_in_HSE06_unless_they_name_another_method": ["In HSE06 the host traps a hole by itself, 0.11 eV from the band's edge, so a further one that a defect holds no more than 0.05 eV deeper isn't counted."]}, "run_times": ["search of many r²SCAN relaxations, four at a time, in the small cell, 7 runs (80 atoms): 448 to 1,290 s each on 16 vCPUs (AMD EPYC).", "r²SCAN relaxation, in the main cell, 8 runs: 64 to 128 s each on 8 vCPUs (AMD EPYC).", "HSE06 band edges, in the primitive cell (40 atoms): 15 s on 32 vCPUs (AMD EPYC).", "r²SCAN band edges, in the primitive cell, 2 runs (40 atoms): 7 to 12 s each on 32 vCPUs (AMD EPYC).", "HSE06 relaxation, in the main cell, 4 runs: 6 to 7 s each on one H100.", "r²SCAN relaxation, in the large cell: 54 s on 32 vCPUs (AMD EPYC).", "r²SCAN relaxation, in the large cell: 7 s on one H100.", "PBE0 relaxation, in the main cell, 2 runs: 7 s each on one H100.", "PBE0 band edges, in the primitive cell (40 atoms): 12 s on 32 vCPUs (AMD EPYC)."]}